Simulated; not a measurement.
{"fragment": "BCl", "formula": "BCl", "face": "Mo(110)", "about": "Part of a network of reactions for the thermal atomic layer deposition of Mo on itself. The slab was cut from the crystal at rev-vdW-DF2's lattice (a = 3.149 Å), and is 6.7 Å thick, with its lowest 50% of atoms held. In rev-vdW-DF2's tests of this slab with Cl, CO and an adatom, a finer k-mesh than the energies' moved an energy of adsorption by up to 0.03 eV (1.5%), a wider cell (where the site was the same) by 0.02 eV (0.8%), and more held layers by 0.02 eV (0.9%), where the percentages are of those energies' mean size. ", "method": "Plane-wave PAW DFT. rev-vdW-DF2 made the structures and vibrations, from starts that learned potentials proposed, and r²SCAN+rVV10, optB88-vdW and RPBE are single points on those structures. optB88-vdW is close kin to rev-vdW-DF2, so their agreement shows little, and RPBE has no dispersion, so it binds large fragments too weakly. A star marks what is adsorbed. Each fragment is alone in its cell on a clean face, where a film that grows is crowded and rough. Energies are electronic, with no zero-point energy unless they say so. The slab is Mo64, with its lowest 32 atoms held, in a cell of 1.12 nm² by 22.5 Å, with a dipole correction. Its k-mesh is 2×2 shifted for structures and 3×3 for energies, which are extrapolated from a Gaussian smearing of 0.2 eV. Each energy had a search for lower electronic states. rev-vdW-DF2's also tested for a magnet, and the other methods have spin only where it found one. Free molecules and solids were relaxed in rev-vdW-DF2 too, in cells and meshes of their own, and each method has one cutoff for them and the slab. Atoms count as bonded within 1.22 times the sum of their covalent radii plus 0.1 Å, and hollows of different stacking aren't told apart. Wavenumbers are with the slab held still, so by the reduced mass the stretch of a bond to one of its atoms is too low, by up to about half where that atom is much the lighter.", "search": "The learned potential PET-MAD relaxed 40 starts, which were made by docking it at random sites. It then tried 16 changes to the lowest. Another learned potential relaxed 48 more starts. DFT relaxed 4 of the proposed structures.", "known_errors": ["Against 9 binding energies of H, O and small molecules on Ru, Rh and Ir, derived from measurements, the mean absolute error was 0.33 eV (29% of the mean size) in rev-vdW-DF2, 0.49 (43%) in r²SCAN+rVV10, 0.33 (29%) in optB88-vdW and 0.29 (25%) in RPBE. In rev-vdW-DF2, all of them were too strong. RPBE's error is mostly that of NH₃ and two alkanes, which it binds too weakly or not at all. In rev-vdW-DF2, 7 differences between them of over 0.2 eV (0.61 on average) were 25% off, and 100% had the right sign. So rev-vdW-DF2 missed our pass mark (0.2 eV and 25%, with differences under 50% off and 85% right in sign). Trends between faces are barely tested. No measured case had a halogen, a precursor or a large ligand, or was on Mo or a compound.", "A random 75 early fragments were searched again, about three times as hard and from another seed. In rev-vdW-DF2 that found a state over 0.1 eV lower (3% of a mean formation energy) in 6 of them, by at most 0.8 eV. The larger ones among them had had about 50 to 65 starts on PET-MAD, where later ones have 112."], "first_starts_that_became_something_else_on_PET-MAD": {"B* + Cl*": 2}, "formation_energy_eV": {"reaction": "BH3(g) + HCl(g) → BCl* + 2 H2(g)", "rev-vdW-DF2": -2.41, "r²SCAN+rVV10": -2.51, "optB88-vdW": -2.33, "RPBE": -1.97, "range": "0.54 eV, 23% of their mean size (0.18 eV without RPBE)", "signs": "agree"}, "in_rev-vdW-DF2": {"bonded": "B to 4 Mo", "bonds_to_the_slab_Å": {"B1–Mo(s)": [2.2, 2.2, 2.57, 2.58]}, "own_bonds_Å": {"B1–Cl2": 1.77}, "bader_charge_e": -0.61, "bader_charges_e": {"B1": 0.08, "Cl2": -0.69}, "work_function_eV": {"clean": 4.84, "with_it": 5.1}, "d_band_centre_of_the_bonded_atoms_when_clean_eV": -0.21, "largest_move_of_a_slab_atom_Å": 0.1, "wavenumbers_cm-1": "51 53 221 227 380 821", "poses_and_their_eV_above_it_on_the_structures_mesh": [["B to 4 Mo", 0.0], ["B to 4 Mo; Cl to 1 Mo", 0.06]], "structure_Å": "B1 0.00 0.00 1.48; Cl2 0.00 0.00 3.25; Mo(s) -0.94 -1.34 0.01; Mo(s) -1.76 1.24 0.07; Mo(s) 1.76 -1.25 0.07; Mo(s) 0.95 1.33 0.01"}, "run_times": ["a search for a fragment's poses with the learned potential PET-MAD (66 atoms): 106 s on 16 vCPUs (AMD EPYC).", "relaxations with a learned potential, and not DFT (66 atoms): 2 s on one shared H100.", "rev-vdW-DF2 relaxation of a slab, 5 runs (64 to 66 atoms): 29 to 144 s each on 16 vCPUs (AMD EPYC).", "rev-vdW-DF2 single point on a slab, with a search for lower electronic states, 4 runs (64 to 66 atoms): 19 to 376 s each on 16 vCPUs (AMD EPYC).", "r²SCAN+rVV10 single point on a slab, with a search for lower electronic states, 2 runs (64 to 66 atoms): 123 to 170 s each on 16 vCPUs (AMD EPYC).", "optB88-vdW single point on a slab, with a search for lower electronic states, 2 runs (64 to 66 atoms): 37 to 67 s each on 16 vCPUs (AMD EPYC).", "RPBE single point on a slab, with a search for lower electronic states, 2 runs (64 to 66 atoms): 32 to 48 s each on 16 vCPUs (AMD EPYC).", "rev-vdW-DF2 force constants of an adsorbate by finite differences in the DFT code (66 atoms): 246 s on 16 vCPUs (AMD EPYC)."]}